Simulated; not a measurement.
{"formula": "Ca5GaGe2", "space_group": "I4/mcm", "property": "electric field gradients and quadrupole couplings", "method": {"name": "r²SCAN", "program": "dft", "known_error": "In our tests on 74 crystals, none a known magnet or with a U, 83 quadrupole couplings lay typically 10% from the measured ones, but small ones can be far off, and in four salts with nearly degenerate d orbitals Fe's Mössbauer splittings were mostly 1.6 to 3 times too large."}, "notes": ["The gradients are for atoms at rest. Vzz is the tensor's principal value of largest size. A coupling is the size of eQVzz/h, for the isotope's tabulated quadrupole moment Q (Stone, IAEA, INDC(NDS)-0833, 2021). A site's number counts its element's sites in the structure's order.", "The gradients are those of the magnetic state, whose order, uneven filling of the orbitals or slight distortion can give a site a gradient or an asymmetry that the structure's symmetry forbids. Where it makes a site's atoms differ, the largest is given. An NQR line leaves out the hyperfine field of that order, which would split it."], "caution": "Some of these results are doubtful; see the notes after them.", "structure": {"cell": {"a": 7.749, "c": 14.995}, "sites": [["Ca", "4c", 0, 0, 0], ["Ca", "16l", 0.1767, 0.6767, 0.1395], ["Ga", "4a", 0, 0, 0.25], ["Ge", "8h", 0.3838, 0.8838, 0]], "relaxed_in": "r²SCAN", "starting_structure": "a calculated one from the Alexandria database"}, "values": {"sites": {"Ca1": {"Vzz_1e21_V_per_m2": 3.64, "asymmetry": 0.0, "isotope": "43Ca", "quadrupole_coupling_size_MHz": 3.59, "highest_NQR_line_MHz": 0.77}, "Ca2": {"Vzz_1e21_V_per_m2": 1.32, "asymmetry": 0.05, "isotope": "43Ca", "quadrupole_coupling_size_MHz": 1.3, "highest_NQR_line_MHz": 0.28}, "Ga": {"Vzz_1e21_V_per_m2": -3.46, "asymmetry": 0.0, "Vzz_axis": "along c", "isotope": "69Ga", "quadrupole_coupling_size_MHz": 14.3, "highest_NQR_line_MHz": 7.16}, "Ge": {"Vzz_1e21_V_per_m2": 9.42, "asymmetry": 0.83, "isotope": "73Ge", "quadrupole_coupling_size_MHz": 44.7, "highest_NQR_line_MHz": 7.01}}}, "ground_state": {"method": "r²SCAN", "program": "dft", "energy_above_hull_meV_per_atom": 57, "magnetic_order": "antiferromagnetic"}, "notes_on_the_results": {"notes": ["By Löwdin's projections, Ga's p orbital along the axis of Vzz holds 1.01 electrons, and the two across it 0.94 each on average. These counts move charge from anions to cations, so they compare only between sites with like neighbours, and to about 0.03 electron. In our tests an imbalance of under 0.2 electron followed the gradient poorly.", "At Ca1, Ca2 and Ge, a coarser mesh of k-points may change the gradient by up to a quarter, or by 0.04 × 10²¹ V/m² where it is small.", "Where the asymmetry is near 1, Vzz's sign and axis say little.", "The remaining notes are on the crystal's structure and ground state.", "DFT often gives a metal weak moments that the real one lacks, so this one's may not be real."]}, "run_times": {"this_property": ["r²SCAN single point with electric field gradients, 2 runs (32 atoms, spin-polarised): 61 s (64 k-points) and 1.9 min (128 k-points) on 16 vCPUs (AMD EPYC).", "r²SCAN single point (32 atoms, 100 k-points, spin-polarised): 95 s on 16 vCPUs (AMD EPYC).", "Together these used 73 vCPU-minutes."]}}